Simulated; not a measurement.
{"formula": "Ca2BN2F", "space_group": "Pnma", "property": "Seebeck coefficient against doping and temperature", "of": {"carriers": "electrons"}, "method": {"name": "Boltzmann equation at a constant relaxation time, on r²SCAN's bands with spin–orbit coupling", "program": "The DFT code and BoltzTraP2 26.3.1", "known_error": "In our only tests with gaps over 1 eV in r²SCAN, on three oxides and TiCoSb, whose gaps reach 2.2 eV, it fell short of all 14 measured coefficients, typically by a third. Our checks add no k-points between the lines that a note describes, so a value can occasionally be off by several times what they show, above all where many bands cross near an edge, as in a supercell."}, "notes": ["Each mass is that of one parabolic band with as many electrons and the same conductivity or Seebeck coefficient.", "The values without an axis are for grains of all orientations side by side.", "While one sign of carrier conducts, the coefficient depends on how the relaxation time changes with energy, and not on its length. The second set of values has scattering in proportion to the density of states, which in doped crystals missed measurements by more, nearly always falling short, and sometimes had the wrong sign.", "The highest power factor is sought among the dopings of 10¹⁷ to 10²¹ per cm³ that give the coefficient the carriers' own sign, and leave the Fermi level within 0.5 eV of the gap.", "Doping only moves the Fermi level in the static crystal's bands, which is crude at 10²¹ per cm³. Phonon drag and polarons are left out, and whether the crystal can be so doped or so heated isn't calculated.", "The remaining notes are on the crystal's structure and ground state.", "The gap in r²SCAN is typically 20 to 30% too narrow, by our tests."], "values": {"net_doping_per_cm3": [1e+18, 1e+19, 1e+20, 1e+21], "seebeck_coefficient_microvolt_per_K": {"300 K": [-560, -363, -177, -52], "600 K": [-651, -453, -259, -95], "900 K": [-702, -504, -308, -128]}, "seebeck_coefficient_with_scattering_by_density_of_states_microvolt_per_K": {"300 K": [-510, -315, -137, -30], "600 K": [-601, -404, -212, -60], "900 K": [-651, -453, -258, -85]}, "seebeck_coefficient_by_axis_microvolt_per_K": {"a": {"300 K": [-559, -362, -176, -52], "600 K": [-650, -452, -258, -95], "900 K": [-700, -502, -306, -126]}, "b": {"300 K": [-559, -362, -176, -52], "600 K": [-651, -454, -260, -98], "900 K": [-706, -508, -312, -135]}, "c": {"300 K": [null, null, -177, -51], "600 K": [-651, -453, -259, -94], "900 K": [-701, -502, -306, -124]}}, "conductivity_over_relaxation_time_1e18_per_ohm_m_s": {"300 K": [0.036, 0.36, 3.5, 33], "600 K": [0.034, 0.34, 3.4, 32], "900 K": [0.033, 0.33, 3.2, 30]}, "conductivity_over_relaxation_time_by_axis_1e18_per_ohm_m_s": {"a": {"300 K": [0.033, 0.33, 3.3, 29], "600 K": [0.031, 0.31, 3.1, 29], "900 K": [0.03, 0.3, 2.9, 27]}, "b": {"300 K": [0.031, 0.31, 3.1, 28], "600 K": [0.03, 0.3, 2.9, 28], "900 K": [0.028, 0.28, 2.8, 27]}, "c": {"300 K": [null, null, 4.3, 40], "600 K": [0.042, 0.42, 4.2, 39], "900 K": [0.04, 0.4, 4.0, 36]}}, "fermi_level_above_the_conduction_band_bottom_eV": {"300 K": [-0.1, -0.04, 0.04, 0.21], "600 K": [-0.26, -0.14, -0.01, 0.19], "900 K": [-0.44, -0.26, -0.08, 0.17]}, "conductivity_mass_in_electron_masses": {"300 K": [0.78, 0.78, 0.8, 0.87], "600 K": [0.82, 0.82, 0.83, 0.89], "900 K": [0.86, 0.86, 0.87, 0.94]}, "seebeck_mass_in_electron_masses": {"300 K": [1.7, 1.7, 1.7, 1.7], "600 K": [1.7, 1.7, 1.7, 1.7], "900 K": [1.7, 1.7, 1.7, 1.6]}, "highest_power_factor_over_relaxation_time_1e10_W_per_m_K2_s": {"300 K": 12, "600 K": 31, "900 K": 51}, "doping_at_that_power_factor_per_cm3": {"300 K": 2e+20, "600 K": 5e+20, "900 K": 7e+20}, "seebeck_coefficient_at_that_power_factor_microvolt_per_K": {"300 K": -134, "600 K": -138, "900 K": -155}, "gap_of_these_bands_eV": 3.44}, "structure": {"cell": {"a": 9.151, "b": 3.649, "c": 9.948}, "sites": [["Ca", "4c", 0.0255, 0.25, 0.1568], ["Ca", "4c", 0.1755, 0.25, 0.5261], ["B", "4c", 0.2355, 0.25, 0.8246], ["N", "4c", 0.1533, 0.25, 0.9368], ["N", "4c", 0.3215, 0.25, 0.7178], ["F", "4c", 0.4593, 0.25, 0.105]], "relaxed_in": "r²SCAN", "starting_structure": "a calculated one from the Materials Project"}, "ground_state": {"method": "r²SCAN", "program": "dft", "energy_above_hull_meV_per_atom": 0, "magnetic_order": "none"}, "notes_on_the_results": {"notes": ["The bands have a gap of 3.44 eV, against a gap of 3.44 eV without spin–orbit coupling.", "Within 0.3 eV of their bottom, the conduction bands have minima at Γ (one valley) and at the zone-boundary point k = (0, 0.5, 0.5) (one valley, shared by 2 bands). Here k is in the reciprocal axes of the conventional cell. Valleys with a barrier of under 15 meV between them count as one. Where two bands cross, the interpolation can make the crossing look like a valley.", "The sums count the calculated bands' states within 1.2 eV of the band edges, with BoltzTraP2's limit on the Fermi function's argument (fd._FD_XMAX) set to 60. For the second set, our script finds the mean squared velocity at each energy in bins of 0.005 meV, on up to eight randomly shifted k-meshes.", "BoltzTraP2 interpolated the bands from 475 k-points that symmetry leaves distinct, and misses further points near the edges by about 1 meV. The crystal's lattice planes lie up to 9.9 Å apart, so each k-point near a band edge was put on a line of 12 across the zone, at right angles to those planes. As a check, the sums were repeated with lines of half as many, and with a Fourier series that is smoother from one line to the next, each time with other random shifts. That changes the given tables of Seebeck coefficients and conductivities by 5% or less, with a coefficient's size taken as at least 86 μV/K and at most 500. Any that it changes by over 5%, or doesn't give, is null, as is an axis's coefficient wherever its conductivity is. So is any mass or power factor that rests on one, or itself changes by over 10%, or whose best doping isn't settled."]}, "run_times": {"this_property": ["r²SCAN+SOC single point with band energies, 5 runs (24 atoms, 32 k-points): from 25 s (bands at 32 k-points) to 2.8 min (bands at 151 k-points) on 16 vCPUs, summing to 6.5 min.", "BoltzTraP2, band interpolation and Boltzmann transport, 3 runs (24 atoms, 14 bands): from 16 s (343 irreducible k-points) to 18 s (475 irreducible k-points) on 4 vCPUs (AMD EPYC), summing to 51 s.", "BoltzTraP2, band interpolation and search for valleys (24 atoms, 14 bands, 180 irreducible k-points): 2 s on 4 vCPUs (AMD EPYC).", "Together these used 1.8 vCPU-hours."]}}